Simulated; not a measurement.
{"formula": "Ta3V4Sn", "space_group": "P4/mmm", "property": "electric field gradients and quadrupole couplings", "method": {"name": "r²SCAN", "program": "dft", "known_error": "In our tests on 74 crystals, none a known magnet or with a U, 83 quadrupole couplings lay typically 10% from the measured ones, but small ones can be far off, and in four salts with nearly degenerate d orbitals Fe's Mössbauer splittings were mostly 1.6 to 3 times too large."}, "notes": ["The gradients are for atoms at rest. Vzz is the tensor's principal value of largest size. A coupling is the size of eQVzz/h, for the isotope's tabulated quadrupole moment Q (Stone, IAEA, INDC(NDS)-0833, 2021). A site's number counts its element's sites in the structure's order.", "Spin–orbit coupling is left out, which can move the gradients at and beside Ta and Sn. In our tests it moved some heavy elements' by next to nothing, and Bi's in Bi₂Se₃ by over half.", "The gradients are those of the magnetic state, whose order, uneven filling of the orbitals or slight distortion can give a site a gradient or an asymmetry that the structure's symmetry forbids. Where it makes a site's atoms differ, the largest is given. An NQR line leaves out the hyperfine field of that order, which would split it.", "The remaining notes are on the crystal's structure and ground state.", "r²SCAN can give a metal moments that are too large, or that the real one lacks, and can choose the wrong order."], "caution": "Some of these results are doubtful; see the notes after them.", "values": {"sites": {"Ta1": {"Vzz_1e21_V_per_m2": 2.28, "asymmetry": 0.0, "isotope": "181Ta", "quadrupole_coupling_size_MHz": 175, "highest_NQR_line_MHz": 37.5}, "Ta2": {"Vzz_1e21_V_per_m2": -31.1, "asymmetry": 0.0, "isotope": "181Ta", "quadrupole_coupling_size_MHz": 2385, "highest_NQR_line_MHz": 511}, "Ta3": {"Vzz_1e21_V_per_m2": 33.1, "asymmetry": 0.0, "isotope": "181Ta", "quadrupole_coupling_size_MHz": 2540, "highest_NQR_line_MHz": 544}, "V": {"Vzz_1e21_V_per_m2": -2.24, "asymmetry": 0.89, "Vzz_axis": "at right angles to c", "isotope": "51V", "quadrupole_coupling_size_MHz": 2.82, "highest_NQR_line_MHz": 0.552}, "Sn": {"Vzz_1e21_V_per_m2": 1.98, "asymmetry": 0.0}}}, "structure": {"cell": {"a": 4.517, "c": 6.37}, "sites": [["Ta", "1a", 0, 0, 0], ["Ta", "1b", 0, 0, 0.5], ["Ta", "1c", 0.5, 0.5, 0], ["V", "4i", 0, 0.5, 0.2381], ["Sn", "1d", 0.5, 0.5, 0.5]], "relaxed_in": "r²SCAN", "starting_structure": "a calculated one from the Alexandria database"}, "ground_state": {"method": "r²SCAN", "program": "dft", "energy_above_hull_meV_per_atom": 55, "magnetic_order": "antiferromagnetic"}, "notes_on_the_results": {"notes": ["By Löwdin's projections, V's d orbitals hold 3.94 electrons, and dxy + dx²−y² − (dxz + dyz)/2 − dz² is −0.06, with z along the axis of Vzz. These counts move charge from anions to cations, so they compare only between sites with like neighbours, and to about 0.03 electron. A positive imbalance makes Vzz more positive, but uneven p orbitals, which aren't counted, often outweigh it.", "At Ta1, Ta2, Ta3 and Sn, a coarser mesh of k-points may change the gradient by up to a quarter, or by 0.04 × 10²¹ V/m² where it is small.", "Where the asymmetry is near 1, Vzz's sign and axis say little."]}, "run_times": {"this_property": ["r²SCAN single point with electric field gradients, 2 runs (16 atoms, spin-polarised): 18 s (384 k-points) and 34 s (726 k-points) on 16 vCPUs (AMD EPYC).", "r²SCAN single point (16 atoms, 384 k-points, spin-polarised): 27 s on 16 vCPUs (AMD EPYC).", "Together these used 21 vCPU-minutes."]}}